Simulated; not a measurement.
{"formula": "SrTa2O6", "space_group": "Pnma", "property": "relaxed structure and ground state", "method": {"name": "PBEsol", "program": "VASP 6.6.1", "in_general": "The crystal is relaxed with density functional theory in VASP, a plane-wave PAW code, using PBEsol, a GGA functional, with spin. DFT starts from a learned potential's guess (PET-MAD or PET-OMat) where that lies near the starting structure, and from the starting structure too where the guess goes far. A few collinear magnetic orders are tried wherever a moment survives, and the relaxation keeps the starting symmetry unless such an order lowers it. All this is at 0 K, for perfectly ordered crystals, without zero-point energy, spin–orbit coupling, a Hubbard U or long-range dispersion forces. VASP gives the energies, forces and stresses, and our own optimiser moves the atoms and the cell, with the stress corrected for the finite cutoff."}, "values": {"volume_Å3_per_atom": 13.07, "density_g_per_cm3": 7.7, "formation_energy_eV_per_atom": -3.093, "band_gap_eV": 3.34, "least_direct_gap_eV": 3.34, "magnetic_order": "none"}, "structure": {"cell": {"a": 11.039, "b": 7.623, "c": 5.59}, "sites": [["Sr", "4c", 0.0407, 0.25, 0.0398], ["Ta", "8d", 0.1419, 0.5042, 0.5369], ["O", "4c", 0.146, 0.25, 0.4658], ["O", "4c", 0.3712, 0.25, 0.142], ["O", "8d", 0.0236, 0.5348, 0.2802], ["O", "8d", 0.2136, 0.0513, 0.8596]], "relaxed_in": "PBEsol", "starting_structure": "a measured one from the Crystallography Open Database", "before_relaxation": {"space_group": "Pnma", "cell": {"a": 11.013, "b": 7.632, "c": 5.621}, "sites": [["Sr", "4c", 0.0387, 0.25, 0.0377], ["Ta", "8d", 0.1426, 0.5042, 0.5362], ["O", "4c", 0.143, 0.25, 0.469], ["O", "4c", 0.371, 0.25, 0.141], ["O", "8d", 0.025, 0.533, 0.28], ["O", "8d", 0.215, 0.049, 0.859]]}}, "measured": ["Measured at an unlisted temperature: a = 11.013 Å, b = 7.632 Å and c = 5.621 Å (Zhurnal Neorganicheskoi Khimii 38, 1071, 1993; COD 1534928). The relaxed volume is 0.4% smaller. In the measured cell, the relaxed fractional coordinates put every atom within 0.04 Å of its measured place."], "notes_on_the_results": {"notes": ["Relaxed SrTa₂O₆: space group Pnma, 36 atoms in the primitive cell, 13.07 Å³ per atom, 7.70 g/cm³", "Neighbours: Sr has 8 O at 2.53 to 2.65 Å [1 more O at 3.41 Å]. Ta has 6 O at 1.91 to 2.12 Å [TaO₆ octahedron, uneven bonds, angles 78 to 100°]. O1 has 2 Ta at 1.98 Å (157° apart) and 1 Sr at 2.65 Å. O2 has 2 Ta at 1.97 Å (144° apart) and 1 Sr at 2.58 Å. O3 has 2 Ta at 1.95 and 2.12 Å (102° apart) and 2 Sr at 2.53 and 2.56 Å. O4 has 2 Ta at 1.91 and 2.02 Å (139° apart) and 1 Sr at 2.64 Å. The shortest Ta–Ta distance is 3.16 Å, Sr–Ta 3.57 Å and Sr–Sr 3.94 Å.", "Formation energy: −3.093 eV per atom, from fcc Sr (space group Fm-3m), bcc Ta (space group Im-3m) and O₂ molecules.", "Magnetism: no moments survive from a start with parallel spins.", "Band gap (PBEsol): 3.34 eV, direct, at Γ."]}, "run_times": {"this_calculation": ["The learned potential PET-MAD, first guess at the structure, which DFT may not use (36 atoms): 10 s on 4 vCPUs (AMD EPYC).", "VASP, PBEsol single point, 2 runs (36 atoms): 3.5 min (12 k-points, spin-polarised, light settings) and 13 min (48 k-points) on 32 vCPUs (AMD EPYC).", "The learned potential PET-OMat, finite-difference Hessian to precondition DFT's relaxation (36 atoms): 12 s on 4 vCPUs (Intel Xeon).", "VASP, PBEsol relaxation (36 atoms, 12 k-points, 3 steps): 15 min on 32 vCPUs (AMD EPYC).", "VASP, PBEsol single point with band energies (36 atoms, 24 k-points, bands at 62 k-points): 14 min on 32 vCPUs (AMD EPYC).", "Together these used 24 vCPU-hours."]}}